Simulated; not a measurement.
{"formula": "CaAu2Sn2", "space_group": "C2/m", "property": "relaxed structure and formation energy", "method": {"name": "r²SCAN", "program": "our DFT code", "known_error": "On alloys and other crystals with few anions or none in our tests, it missed measured formation enthalpies by 0.05 eV per atom and volumes by 1.5% on average. Its competing phases and elements may have used any of our builds. Put on one zero, their energies agreed within 0.13 meV per atom in nine of ten, but about one magnetic run in fifty ended in another state."}, "notes": ["A learned potential took the relaxation's first steps, and DFT finished it. No distortion of lower symmetry was looked for, except any that an order of spins or orbitals brings, so the crystal may be unstable against one.", "The values with spin–orbit coupling rest on a further run, with no atom moved. All the others leave it out. In our tests on six compounds, our DFT code and VASP differed by 0.01 eV per atom on average in the coupling's effect on the formation energy.", "The hull is built from a list of measured and predicted phases of these elements, in the same method. Most of those were relaxed by a learned potential and then loosely by DFT, which in a few left the potential's cell as it was.", "In our tests the cohesive energies of 22 transition metals missed by 0.4 eV per atom on average, and a compound carries its elements' errors in proportion.", "The states at the Fermi level are averaged over about 0.1 eV.", "The formation energy is relative to fcc Ca, fcc Au and grey Sn.", "r²SCAN puts grey tin, the reference for Sn, about 0.1 eV per atom too far below white tin, the metal (against the real difference in Mehl et al., arXiv:2010.07168). So a metal's formation energy can be about 0.1 eV too high for each Sn atom, as our fit to measured intermetallics also finds, with a wide scatter. That changes its energy above the hull only where elemental Sn is a competing phase."], "structure": {"cell": {"a": 11.072, "b": 4.54, "c": 5.182, "beta": 110.1}, "sites": [["Ca", "2a", 0, 0, 0], ["Au", "4i", 0.2635, 0, 0.8452], ["Sn", "4i", 0.3617, 0, 0.4303]], "relaxed_in": "r²SCAN", "before_relaxation": {"source": "a guess, made by putting other elements into another crystal's structure, and relaxing or resizing it with learned potentials", "space_group": "C2/m", "cell": {"a": 11.025, "b": 4.5, "c": 5.197, "beta": 108.75}, "sites": [["Ca", "2a", 0, 0, 0], ["Au", "4i", 0.2684, 0, 0.8434], ["Sn", "4i", 0.3633, 0, 0.4216]]}}, "values": {"formation_energy_eV_per_atom": -0.502, "energy_above_hull_meV_per_atom": 31, "cohesive_energy_eV_per_atom": 3.59, "band_gap_eV": 0.0, "states_at_fermi_level_per_eV_per_atom": 0.35, "unenhanced_sommerfeld_coefficient_mJ_per_K2_per_mol_of_atoms": 0.83, "density_g_per_cm3": 9.12, "volume_Å3_per_atom": 24.46, "magnetic_order": "none", "formation_energy_with_spin_orbit_eV_per_atom": -0.516, "band_gap_with_spin_orbit_eV": 0.0, "states_at_fermi_level_with_spin_orbit_per_eV_per_atom": 0.35, "dimensions_of_bonding": 3, "is_polar": false, "nearest_neighbours_Å": {"Au–Sn": 2.72, "Ca–Au": 3.28}, "neighbours": {"Ca": "6 Au (2 at 3.28 and 4 at 3.35 Å) and 10 Sn (4 at 3.62, 4 at 3.85 and 2 at 3.86 Å)", "Au": "4 Sn (1 at 2.72, 2 at 2.78 and 1 at 2.85 Å), 2 Au at 2.85 Å and 3 Ca (1 at 3.28 and 2 at 3.35 Å)", "Sn": "4 Au (1 at 2.72, 2 at 2.78 and 1 at 2.85 Å), 1 Sn at 2.90 Å and 5 Ca (2 at 3.62, 2 at 3.85 and 1 at 3.86 Å) [2 more Sn at 3.61 Å]"}, "lowest_mixture_of_other_formulas": [{"formula": "CaAuSn", "space_group": "Pnma", "share_of_atoms": 0.6, "formation_energy_eV_per_atom": -0.802, "structure_is_from": "the Materials Project"}, {"formula": "AuSn", "space_group": "P6_3/mmc", "share_of_atoms": 0.4, "formation_energy_eV_per_atom": -0.13, "structure_is_from": "the Materials Project"}], "energy_above_that_mixture_meV_per_atom": 31}, "notes_on_the_results": {"notes": ["Another structure of this formula, one built by analogy with a form of SrAu₂Sn₂, in space group P4/nmm, lies 6 meV per atom above the crystal.", "The relaxed crystal is itself among the listed phases, one built by analogy with a form of CaCu₂Sn₂.", "No lower state came from starting with parallel spins."]}, "run_times": {"relaxation_and_ground_state": ["The learned potential PET-MAD, first guess at the structure, which DFT may not use (5 atoms): 11 s on 4 vCPUs (Intel Xeon).", "Our DFT code, r²SCAN single point, 5 runs (5 atoms): from 6 s (300 k-points, light settings) to 12 s (768 k-points) on 4 vCPUs (AMD EPYC), summing to 48 s.", "Our DFT code, r²SCAN relaxation, 2 runs (5 atoms): 9 s (336 k-points, 6 steps) and 13 s (768 k-points, 4 steps) on 16 vCPUs.", "Our DFT code, r²SCAN single point with band energies (5 atoms, 360 k-points, bands at 468 k-points): 9 s on 16 vCPUs (AMD EPYC).", "Our DFT code, r²SCAN single point with density of states (5 atoms, 243 k-points, 1,944-point k-mesh for the density of states): 7 s on 16 vCPUs (AMD EPYC).", "Our DFT code, r²SCAN+SOC single point with density of states (5 atoms, 243 k-points, 1,944-point k-mesh for the density of states): 79 s on 16 vCPUs (AMD EPYC).", "Together these used 35 vCPU-minutes."]}}